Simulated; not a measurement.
{"formula": "Hf4Ni3Pd", "space_group": "Pmm2", "property": "electric field gradients and quadrupole couplings", "method": {"name": "r²SCAN", "program": "our DFT code", "known_error": "In our tests on 74 crystals, 83 quadrupole couplings of various elements lay typically 10% from the measured ones, and within 25% four times in five, though small ones can be far off."}, "notes": ["The gradients are for atoms at rest. Vzz is the tensor's principal value of largest size. A coupling is the size of eQVzz/h, for the isotope's tabulated quadrupole moment Q (Stone, IAEA, INDC(NDS)-0833, 2021). A site's number counts its element's sites in the structure's order.", "Spin–orbit coupling is left out, which can move the gradients at and beside Hf. In our tests it moved some heavy elements' by next to nothing, and Bi's in Bi₂Se₃ by over half.", "The gradient at Pd is what is left of large parts that cancel. In our repeats of gradients over 0.3 × 10²¹ V/m² that passed our other checks, our DFT code's and VASP's sizes differed by over a quarter at 3 of 36 sites of Pd and 12 of 55 of Pt."], "caution": "Some of these results are doubtful; see the notes after them.", "values": {"sites": {"Hf1": {"Vzz_1e21_V_per_m2": 4.42, "asymmetry": 0.22, "Vzz_axis": "along a", "isotope": "177Hf", "quadrupole_coupling_size_MHz": 361, "highest_NQR_line_MHz": 76.9}, "Hf2": {"Vzz_1e21_V_per_m2": -4.47, "asymmetry": 0.4, "Vzz_axis": "along c (towards a neighbouring Ni)", "isotope": "177Hf", "quadrupole_coupling_size_MHz": 364, "highest_NQR_line_MHz": 76.7}, "Hf3": {"Vzz_1e21_V_per_m2": -4.55, "asymmetry": 0.95, "Vzz_axis": "along c (towards a neighbouring Ni)", "isotope": "177Hf", "quadrupole_coupling_size_MHz": 371, "highest_NQR_line_MHz": 71.8}, "Hf4": {"Vzz_1e21_V_per_m2": -2.02, "asymmetry": 0.02, "Vzz_axis": "along c (towards a neighbouring Pd)", "isotope": "177Hf", "quadrupole_coupling_size_MHz": 165, "highest_NQR_line_MHz": 35.3}, "Ni1": {"Vzz_1e21_V_per_m2": 4.92, "asymmetry": 0.28, "isotope": "61Ni", "quadrupole_coupling_size_MHz": 19.3, "highest_NQR_line_MHz": 9.77}, "Ni2": {"Vzz_1e21_V_per_m2": 4.49, "asymmetry": 0.01, "isotope": "61Ni", "quadrupole_coupling_size_MHz": 17.6, "highest_NQR_line_MHz": 8.8}, "Ni3": {"Vzz_1e21_V_per_m2": 4.01, "asymmetry": 0.69, "isotope": "61Ni", "quadrupole_coupling_size_MHz": 15.7, "highest_NQR_line_MHz": 8.45}, "Pd": {"Vzz_1e21_V_per_m2": 13.0, "asymmetry": 0.39, "isotope": "105Pd", "quadrupole_coupling_size_MHz": 207, "highest_NQR_line_MHz": 60.3}}}, "structure": {"cell": {"a": 3.243, "b": 4.132, "c": 9.944}, "sites": [["Hf", "1a", 0, 0, 0], ["Hf", "1b", 0, 0.5, 0.2952], ["Hf", "1c", 0.5, 0, 0.5071], ["Hf", "1d", 0.5, 0.5, 0.7764], ["Ni", "1a", 0, 0, 0.7277], ["Ni", "1b", 0, 0.5, 0.5628], ["Ni", "1c", 0.5, 0, 0.2378], ["Pd", "1d", 0.5, 0.5, 0.062]], "relaxed_in": "r²SCAN", "starting_structure": "a calculated one from the Alexandria database"}, "ground_state": {"method": "r²SCAN", "program": "our DFT code", "energy_above_hull_meV_per_atom": 24, "magnetic_order": "none"}, "notes_on_the_results": {"notes": ["The gradient at Ni1, Ni2 and Ni3 is less sure than the known error says. In our repeats of gradients over 0.3 × 10²¹ V/m² that passed our other checks, our DFT code's and VASP's sizes differed by over a quarter at 17 of 48 sites of Ni and 12 of 44 of Ir, against 4% of all others.", "At Ni1, Ni2, Ni3 and Pd, a coarser mesh of k-points may change the gradient by up to a quarter, or by 0.04 × 10²¹ V/m² where it is small.", "Where the asymmetry is near 1, Vzz's sign and axis say little."]}, "run_times": {"this_property": ["Our DFT code, r²SCAN single point with electric field gradients, 2 runs (8 atoms): 52 s (1,440 k-points) and 1.9 min (2,964 k-points) on 16 vCPUs (AMD EPYC)."]}}